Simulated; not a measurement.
{"formula": "TiSn(BO3)2", "space_group": "R-3", "property": "relaxed structure and formation energy", "method": {"name": "r²SCAN", "program": "dft", "known_error": "On oxides and halides in our tests, it missed measured formation enthalpies by 0.07 eV per atom and volumes by 1% on average. Its competing phases and elements may have used any of our builds. Put on one zero, their energies agreed within 0.13 meV per atom in nine of ten, but about one magnetic run in fifty ended in another state."}, "notes": ["A learned potential took the relaxation's first steps, and DFT finished it. No distortion of lower symmetry was looked for, except any that an order of spins or orbitals brings, so the crystal may be unstable against one.", "The values with spin–orbit coupling rest on a further run, with no atom moved. All the others leave it out.", "The hull is built from a list of measured and predicted phases of these elements, in the same method. Most of those were relaxed by a learned potential and then loosely by DFT, which in a few left the potential's cell as it was.", "In our tests the cohesive energies of 22 transition metals missed by 0.4 eV per atom on average, and a compound carries its elements' errors in proportion.", "Our list of phases has no other structure of this formula, so none was compared.", "The gap in r²SCAN is typically 20 to 30% too narrow, by our tests."], "structure": {"cell": {"a": 4.898, "c": 16.073}, "sites": [["Ti", "3a", 0, 0, 0], ["Sn", "3b", 0, 0, 0.5], ["B", "6c", 0, 0, 0.264], ["O", "18f", 0.0266, 0.4233, 0.4048]], "relaxed_in": "r²SCAN", "before_relaxation": {"source": "a calculated one, made by putting other elements into a structure from the Materials Project or the Crystallography Open Database and relaxing it with the learned potential PET-OMat", "space_group": "R-3", "cell": {"a": 4.944, "c": 16.234}, "sites": [["Ti", "3a", 0, 0, 0], ["Sn", "3b", 0, 0, 0.5], ["B", "6c", 0, 0, 0.2644], ["O", "18f", 0.0274, 0.4237, 0.4045]]}}, "values": {"formation_energy_eV_per_atom": -2.499, "energy_above_hull_meV_per_atom": 66, "cohesive_energy_eV_per_atom": 6.24, "band_gap_eV": 2.18, "gap_is_direct": false, "least_direct_gap_eV": 2.27, "density_g_per_cm3": 4.24, "volume_Å3_per_atom": 11.13, "magnetic_order": "none", "formation_energy_with_spin_orbit_eV_per_atom": -2.495, "band_gap_with_spin_orbit_eV": 2.18, "least_direct_gap_with_spin_orbit_eV": 2.26, "dimensions_of_bonding": 3, "is_polar": false, "nearest_neighbours_Å": {"B–O": 1.37, "Ti–O": 1.96, "Sn–O": 2.53}, "neighbours": {"Ti": "6 O at 1.96 Å [TiO₆ octahedron]", "Sn": "6 O at 2.53 Å [SnO₆ octahedron]", "B": "3 O at 1.37 Å", "O": "1 B at 1.37 Å, 1 Ti at 1.96 Å (B–O–Ti 131°) and 1 Sn at 2.53 Å"}, "shortest_distances_of_other_pairs_Å": {"Ti–Sn": 3.89}, "lowest_mixture_of_other_formulas": [{"formula": "Sn3B4O9", "space_group": "P2_1/c", "share_of_atoms": 0.4, "formation_energy_eV_per_atom": -2.142, "structure_is_from": "OQMD"}, {"formula": "TiO2", "space_group": "I4_1/amd", "share_of_atoms": 0.3, "formation_energy_eV_per_atom": -3.326, "structure_is_from": "the Materials Project"}, {"formula": "SnB4O7", "space_group": "Pmn2_1", "share_of_atoms": 0.3, "formation_energy_eV_per_atom": -2.366, "structure_is_from": "the Materials Project"}], "energy_above_that_mixture_meV_per_atom": 66}, "notes_on_the_results": {"notes": ["Through its 6 O, Ti shares corners with 6 Sn and 6 B. Through its 6 O, Sn shares corners with 6 Ti and 6 B. Through its 3 O, B shares corners with 3 Ti and 3 Sn.", "The formation energy is relative to ω-Ti (lower in r²SCAN than its usual form), grey Sn, α-rhombohedral B and O₂ molecules.", "The TiO₂ in the mixture lies 14 meV per atom below its usual form, which is in space group P4_2/mnm (COD 9001681).", "No moments survive from a start with parallel spins.", "The band gap is indirect, from a point near k = (0.28, 0.12, 0.7) to the zone-boundary point k = (0, 0, 1.5). The least direct gap lies at a point near k = (0.32, 0.11, 0.58). Here k is in the reciprocal axes of the conventional cell."]}, "run_times": {"relaxation_and_ground_state": ["The learned potential PET-MAD, first guess at the structure, which DFT may not use (10 atoms): 14 s on 4 vCPUs (Intel Xeon).", "r²SCAN single point, 2 runs (10 atoms): 3 s (4×4×4 k-mesh) and 13 s (98 k-points, spin-polarised) on 4 vCPUs.", "r²SCAN relaxation (10 atoms, 98 k-points, 7 steps): 4 s on 16 vCPUs (AMD EPYC).", "r²SCAN relaxation (10 atoms, 432 k-points, 2 steps): 3 s on one H100 GPU.", "r²SCAN single point with band energies, 3 runs (10 atoms, 98 k-points): from 4 s (bands at 59 k-points) to 12 s (bands at 140 k-points) on 4 vCPUs (Intel Xeon), summing to 24 s.", "r²SCAN+SOC single point with band energies (10 atoms, 4×4×4 k-mesh, bands at 11 k-points): 7 s on 4 vCPUs (AMD EPYC 9R45).", "Together these used 5.1 vCPU-minutes and 3 s of an H100."]}}